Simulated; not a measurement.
{"formula": "MnCl2·H2O", "space_group": "Pnma", "property": "vacancy", "of": {"defect": "O vacancy", "charge": 0}, "method": {"name": "r²SCAN+U+rVV10 (U = 1.7 eV on Mn) supercell, relaxed in a fixed cell", "program": "dft"}, "notes": ["It is in an antiferromagnetic supercell of 96 atoms that repeats every 11.6 Å.", "With a U, the energy of elemental O has a shift that is fitted to measured formation enthalpies.", "In the compound the chemical potential of O is at most its element's, and wherever it is lower, the vacancy costs less by as much.", "Only the neutral defect was calculated, though in a crystal with a gap a charged one may cost less.", "The remaining notes are on the crystal's structure and ground state.", "In our tests on five chlorides and bromides, the gap in r²SCAN with a U was up to 1.5 eV too narrow.", "r²SCAN+U+rVV10 can choose the wrong magnetic order, or give one to a crystal that really has none."], "caution": "Some of these results are doubtful; see the notes after them.", "values": {"formation_energy_with_its_atom_put_in_its_element_eV": 3.67, "element_as": "O₂'s fitted energy", "change_of_net_moment_muB": 0.0}, "structure": {"cell": {"a": 8.958, "b": 3.669, "c": 11.35}, "sites": [["Mn", "4c", 0.1835, 0.25, 0.0193], ["O", "4c", 0.3399, 0.25, 0.1572], ["H", "4c", 0.3136, 0.25, 0.2403], ["H", "4c", 0.4478, 0.25, 0.1496], ["Cl", "4c", 0.1855, 0.25, 0.4085], ["Cl", "4c", 0.4657, 0.25, 0.6287]], "relaxed_in": "r²SCAN+U+rVV10 (U = 1.7 eV on Mn)", "starting_structure": "a measured one, of the deuterated compound, from the Crystallography Open Database"}, "ground_state": {"method": "r²SCAN+U+rVV10", "program": "dft", "energy_above_hull_meV_per_atom": 0, "magnetic_order": "antiferromagnetic", "kind_of_order_is_decided_in_this_method": false}, "notes_on_the_results": {"notes": ["Relaxing moves the nearest atoms: 2 H by 0.59 Å inwards on average. The distances that shorten by 0.4 Å or more, to under 3.6 Å, are 1 H–H from 1.58 to 0.75 Å, 2 H–Mn from 2.78 to 2.34 Å and 4 Cl–H from 4.17 to 3.54 Å.", "The crystal's gap in r²SCAN+U+rVV10 is 4.13 eV, and the vacancy leaves no level deep in it, and no free electrons or holes. Its filled levels lie in the valence band or near it, so any electrons that it frees have gone there.", "Taken as a simple anion's, the vacancy frees two electrons. A U can hold them on single atoms, so relaxations were started with them on chosen atoms, and with none chosen. In the lowest, no single atom with a U takes up much of them. Every start ended in that state. Other placements may be lower.", "A learned potential (PET-OMat) gave DFT its first guess, and found no other low minimum by pushing the atoms around this vacancy.", "The remaining notes are on the crystal's structure and ground state.", "The magnetic order is undecided, since the lowest states are too close to rank with confidence.", "The gap depends on the order: in r²SCAN+U+rVV10 and on the same k-points, another state, with a net moment of 5.0 μB per formula unit, has a gap that is 0.05 eV narrower."]}, "run_times": {"this_property": ["The learned potential PET-OMat, relaxations of a supercell with a vacancy (95 atoms, 1 defect position): 3.9 min on 16 vCPUs (AMD EPYC).", "r²SCAN+U+rVV10 relaxation in a fixed cell, 4 runs (9 k-points, spin-polarised): from 14 min (95 atoms, 4 steps) to 42 min (95 atoms, 7 steps) on 16 vCPUs, summing to 1.9 h.", "r²SCAN+U+rVV10 single point, 3 runs (spin-polarised): from 29 s (24 atoms, 36 k-points) to 8.8 min (95 atoms, 16 k-points) on 16 vCPUs, summing to 10 min.", "Together these used 34 vCPU-hours.", "Its runs, timed or not, include those on the perfect crystal, but not any shared ones behind its element's energy."]}}